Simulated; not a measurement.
{"formula": "La4GeSb", "space_group": "P2_1/m", "property": "Bader charges", "method": {"name": "r²SCAN, with Bader's analysis of the density", "program": "our DFT code", "known_error": "In our tests on over 100 crystals, our DFT code's and VASP's mean charges of an element differed by 0.01 e in the median, and by about 0.3 e at most, in perchlorates, where our DFT code's match a calculation with all the electrons."}, "notes": ["Sites are numbered by element in the order of the structure's list, and are given only where an element's atoms differ by 0.05 e or more.", "A Bader charge is not an oxidation state: in a salt it's usually smaller, and in an alloy it also counts how the atoms share the space.", "Our own script averages the atoms' charges, and gives any maximum of the density on a bond between two like atoms of a non-metal or metalloid to those atoms.", "Electrons between the atoms, as in an electride, count as an atom's unless the density has a maximum there.", "The values leave out spin–orbit coupling."], "caution": "The crystal's structure or ground state is in some doubt; see the notes after the results.", "structure": {"cell": {"a": 7.1, "b": 6.565, "c": 8.989, "beta": 108.5}, "sites": [["La", "2e", 0.0758, 0.25, 0.3903], ["La", "2e", 0.1067, 0.25, 0.907], ["La", "4f", 0.5016, 0.5009, 0.7139], ["Ge", "2e", 0.7935, 0.25, 0.58], ["Sb", "2e", 0.726, 0.25, 0.0523]], "relaxed_in": "r²SCAN", "starting_structure": "a calculated one from the Alexandria database"}, "values": {"mean_charges_e": {"La": 0.95, "Ge": -2.01, "Sb": -1.79}, "charges_of_unlike_sites_e": {"La1": 1.17, "La2": 1.25, "La3": 0.69}, "mean_basin_volumes_Å3": {"La": 29.6, "Ge": 36.4, "Sb": 43.9}}, "ground_state": {"method": "r²SCAN", "program": "our DFT code", "energy_above_hull_meV_per_atom": 72, "magnetic_order": "antiferromagnetic", "kind_of_order_is_decided_in_this_method": false}, "notes_on_the_results": {"notes": ["The remaining notes are on the crystal's structure and ground state.", "The magnetic order is undecided, since the lowest states are too close to rank with confidence. DFT often gives a metal weak moments that the real one lacks, so this one's may not be real."]}, "run_times": {"this_property": ["Our DFT code, r²SCAN single point with Bader charges (24 atoms, 120 k-points, spin-polarised): 7.0 min on 16 vCPUs (AMD EPYC)."]}}